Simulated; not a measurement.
{"formula": "K2NpO2Cl4", "space_group": "C2/m", "property": "effective masses", "method": {"name": "r²SCAN+rVV10 without spin–orbit coupling or phonons, as the bare bands' conductivity masses, averaged over each edge's carriers at 300 K", "program": "The DFT code and BoltzTraP2 26.3.1"}, "notes": ["A carrier's mass is the harmonic mean over directions.", "The distance to the next band is the least at one k-point, among the states within 0.1 eV of the edge.", "A density-of-states mass is that of one band with both spins which would hold as many carriers.", "The moments are held in their order, which a real crystal may have lost at 300 K. Another order, even of nearly the same energy, can halve or double a heavy mass.", "Values are capped at 50 mₑ. A heavier mass is only rough, and the interpolation's noise can make it far too light.", "In reality an actinide's 5f bands are much changed by spin–orbit coupling and by correlation, which are left out, so the figures for any edge that is made of them are only a rough guide.", "Coordinates of k are in the reciprocal axes of the conventional cell.", "The remaining notes are on the crystal's structure and ground state.", "A partly filled 5f shell has several states in r²SCAN, and a calculation can end in one that is up to 0.1 eV per atom above the lowest, with another gap and another ranking of the magnetic orders.", "The ground state's moments on neptunium are the spins alone, without the orbital moments that spin–orbit coupling brings. The real moments on neptunium, and their order, may be quite different, or they may vanish.", "r²SCAN puts the filled 5f levels of neptunium too high and the empty ones too low, so the real gap may be much wider than r²SCAN's, as it was by 1.5 to 2 eV in our tests of three dioxides.", "With spin–orbit coupling a gap in r²SCAN+rVV10 is usually too narrow, so it needn't be nearer the real one than the gap without.", "r²SCAN+rVV10 can choose the wrong magnetic order, or give one to a crystal that really has none."], "caution": "Some of these results are doubtful; see the notes after them.", "structure": {"cell": {"a": 11.035, "b": 7.362, "c": 5.348, "beta": 80.69}, "sites": [["K", "4i", 0.3349, 0, 0.3122], ["Np", "2a", 0, 0, 0], ["O", "4i", 0.1231, 0, 0.7459], ["Cl", "8j", 0.1098, 0.2628, 0.2165]], "relaxed_in": "r²SCAN+rVV10", "starting_structure": "a calculated one, made by putting other elements into a structure from the Materials Project or the Crystallography Open Database and relaxing it with the learned potential PET-OMat"}, "values": {"electron_mass_mₑ": 6.4, "electron_masses_by_direction_mₑ": {"along b": 2.2, "at 6° from c": "over 50", "at 6° from the normal to the bc plane": "over 50"}, "electron_density_of_states_mass_mₑ": 10, "effective_density_of_conduction_states_at_300_K_per_cm3": 8e+20, "conduction_bottom_at": "zone-boundary point k = (0.5, 0.5, 0)", "distance_to_the_next_conduction_band_of_its_spin_eV": 0.03, "distance_to_the_conduction_bottom_of_the_other_spin_eV": 0.48, "hole_mass_mₑ": "over 50", "hole_masses_by_direction_mₑ": {"along c": "over 50", "normal to the bc plane": "over 50", "along b": "over 50"}, "hole_density_of_states_mass_mₑ": 26, "effective_density_of_valence_states_at_300_K_per_cm3": 3.3e+21, "valence_top_at": "Γ", "distance_to_the_next_valence_band_of_its_spin_eV": 0.65, "distance_to_the_valence_top_of_the_other_spin_eV": 0.61}, "ground_state": {"method": "r²SCAN+rVV10", "program": "dft", "energy_above_hull_meV_per_atom": 0, "magnetic_order": "ferromagnetic", "kind_of_order_is_decided_in_this_method": false}, "notes_on_the_results": {"notes": ["Electrons, whose edge lies at the zone-boundary point k = (0.5, 0.5, 0): 2.18 mₑ along b, 130 at 6° from c and 1000 at 6° from the normal to the bc plane, with a harmonic mean of 6.42. Their density-of-states mass, that of one band with both spins which would hold as many carriers as all their valleys do, is 10.0 mₑ. At the edge's own wavevector, the next band of its spin lies 0.14 eV higher. Among the states within 0.1 eV of the edge, that vertical distance falls to about 0.03 eV. The other spin's edge lies about 0.48 eV higher.", "The valence band comes within 0.02 eV of its top at the zone-boundary point k = (0.5, 0.5, 0) too.", "Holes, whose edge lies at Γ: 300 mₑ along c, 3900 normal to the bc plane and 5900 along b, with a harmonic mean of 800. Their band comes within 0.02 eV of that edge at the zone-boundary point k = (0.5, 0.5, 0), where the gap counts as direct. Their density-of-states mass, that of one band with both spins which would hold as many carriers as all their valleys do, is 25.7 mₑ. At the edge's own wavevector, the next band of its spin lies 0.71 eV lower. Among the states within 0.1 eV of the edge, that vertical distance falls to about 0.65 eV. The other spin's edge lies about 0.61 eV lower.", "HSE06 puts the valence top at zone-boundary point k = (1, 0, 0), so the holes' masses may differ from these.", "The gap of these bands, 1.27 eV, is well under HSE06's, 3.24, so their edges may be other states than the real ones, or have other shapes.", "The remaining notes are on the crystal's structure and ground state.", "The magnetic order is undecided, since the lowest states are too close to rank with confidence.", "The gap depends on the order: in r²SCAN+rVV10 and on the same k-points, another state, with opposed spins and no net moment, has a gap that is 0.08 eV wider."], "on_the_method": {"known_error": "We have no test on magnets or on bands as narrow as its electrons' and holes', whose masses depend strongly on the functional, and whose real carriers often hop as small polarons."}}, "run_times": {"this_property": ["r²SCAN+rVV10 single point with band energies, 6 runs (9 atoms, 252 k-points, spin-polarised): from 23 s (bands at 78 k-points) to 74 s (bands at 303 k-points) on 16 vCPUs, summing to 4.5 min.", "BoltzTraP2, band interpolation and Boltzmann transport (9 atoms, 6 bands, 434 irreducible k-points): 5 s on 4 vCPUs (AMD EPYC).", "Together these used 73 vCPU-minutes."]}}